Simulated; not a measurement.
{"formula": "BaCe2O4", "space_group": "Pnma", "property": "electronic permittivity and Born charges", "method": {"name": "HSE06 perturbation theory, with the ions held, on the structure from r²SCAN+U (U = 1 eV on Ce), in its magnetic order", "program": "dft", "known_error": "In our tests of HSE06 on 15 magnetic insulators, beside four in which it gave no value or didn't finish, the electronic permittivity was typically 6% from the measured one, and no crystal's mean error was much over 10%, except in two compounds of Eu, whose values were 20 and 51% too high."}, "notes": ["The indices and the reflectance, at normal incidence, hold well below the gap and above the vibrations, and the polarisability is by Clausius and Mossotti's relation. A single permittivity is a mean over directions, and the single index and the reflectance follow from the mean electronic permittivity. The principal indices are listed lowest first, and the birefringence is their spread.", "Tensors have x along a and y in the plane of a and b, and a Born tensor is that of the atom at its site's listed position, with a row for each direction of the field. An element's sites are numbered in the structure's order.", "The structure's stability wasn't tested in HSE06.", "The remaining notes are on the crystal's structure and ground state.", "In our tests on UO₂, CeO₂ and CeF₃, the gap in r²SCAN+U was about 1 to 3 eV too narrow (against the measured gaps in Chen and Kaltsoyannis, J. Phys. Chem. C 126, 11426, 2022; Lukens et al., Chemical Science, 2023; and Itoh et al., Journal of Luminescence, 2009).", "r²SCAN+U can choose the wrong magnetic order, or give one to a crystal that really has none."], "caution": "Some of these results are doubtful; see the notes after them.", "structure": {"cell": {"a": 10.675, "b": 3.645, "c": 12.57}, "sites": [["Ba", "4c", 0.249, 0.25, 0.1472], ["Ce", "4c", 0.0766, 0.25, 0.8878], ["Ce", "4c", 0.0795, 0.25, 0.3874], ["O", "4c", 0.0706, 0.25, 0.5765], ["O", "4c", 0.2878, 0.25, 0.8256], ["O", "4c", 0.3768, 0.25, 0.5181], ["O", "4c", 0.4857, 0.25, 0.2834]], "relaxed_in": "r²SCAN+U (U = 1 eV on Ce)", "starting_structure": "a calculated one from the Materials Project"}, "values": {"electronic_permittivity": 4.07, "refractive_index": 2.02, "principal_refractive_indices": [1.997, 2.016, 2.035], "birefringence": 0.038, "reflectance_below_the_gap": 0.114, "electronic_polarisability_Å3_per_formula_unit": 14.8, "electronic_permittivity_tensor": [[3.99, 0, 0], [0, 4.14, 0], [0, 0, 4.07]], "born_charges_e": [{"site": "Ba", "mean": 2.69, "tensor": [[2.85, 0, 0.08], [0, 2.6, 0], [0.03, 0, 2.63]]}, {"site": "Ce1", "mean": 3.91, "tensor": [[3.66, 0, -0.27], [0, 4.37, 0], [-0.15, 0, 3.7]]}, {"site": "Ce2", "mean": 3.98, "tensor": [[3.58, 0, -0.19], [0, 4.13, 0], [-0.14, 0, 4.22]]}, {"site": "O1", "mean": -2.64, "tensor": [[-2.48, 0, 0.04], [0, -2.81, 0], [0.1, 0, -2.62]]}, {"site": "O2", "mean": -2.67, "tensor": [[-3.1, 0, -0.05], [0, -2.81, 0], [-0.09, 0, -2.09]]}, {"site": "O3", "mean": -2.58, "tensor": [[-2.41, 0, 0.03], [0, -2.73, 0], [0.01, 0, -2.61]]}, {"site": "O4", "mean": -2.69, "tensor": [[-2.11, 0, 0.56], [0, -2.75, 0], [0.65, 0, -3.22]]}]}, "ground_state": {"method": "r²SCAN+U", "program": "dft", "energy_above_hull_meV_per_atom": 0, "magnetic_order": "ferromagnetic", "kind_of_order_is_decided_in_this_method": false}, "notes_on_the_results": {"notes": ["Where the gap without exact exchange is narrow or closed, as it is here, HSE06's electronic permittivity can be far off.", "The remaining notes are on the crystal's structure and ground state.", "Learned potentials relaxed some other structures of this formula and put them higher, and DFT didn't calculate them, so one may still be lower.", "The magnetic order is undecided, since the lowest states are too close to rank with confidence.", "The gap depends on the order: in r²SCAN+U and on the same k-points, another state, with opposed spins and no net moment, has a gap that is 0.12 eV wider."]}, "run_times": {"this_property": ["HSE06 single point (28 atoms, 20 k-points, spin-polarised): 18 min on 16 vCPUs (AMD EPYC).", "HSE06 DFPT permittivity and Born charges with their ground state (28 atoms, 20 k-points, spin-polarised): 2.6 h on 32 vCPUs (AMD EPYC).", "Together these used 89 vCPU-hours."]}}